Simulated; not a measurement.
{"formula": "La2Pd4CuP3", "space_group": "P-4m2", "property": "electric field gradients and quadrupole couplings", "method": {"name": "r²SCAN", "program": "dft", "known_error": "In our tests on 74 crystals, 83 quadrupole couplings of various elements lay typically 10% from the measured ones, and within 25% four times in five, though small ones can be far off."}, "notes": ["The gradients are for atoms at rest. Vzz is the tensor's principal value of largest size. A coupling is the size of eQVzz/h, for the isotope's tabulated quadrupole moment Q (Stone, IAEA, INDC(NDS)-0833, 2021). A site's number counts its element's sites in the structure's order."], "caution": "Some of these results are doubtful; see the notes after them.", "structure": {"cell": {"a": 4.276, "c": 9.773}, "sites": [["La", "2g", 0, 0.5, 0.2489], ["Pd", "1a", 0, 0, 0], ["Pd", "1b", 0.5, 0.5, 0], ["Pd", "2g", 0, 0.5, 0.6205], ["Cu", "1c", 0.5, 0.5, 0.5], ["P", "1d", 0, 0, 0.5], ["P", "2g", 0, 0.5, 0.8651]], "relaxed_in": "r²SCAN", "starting_structure": "a calculated one from the Alexandria database"}, "values": {"sites": {"La": {"Vzz_1e21_V_per_m2": 0.22, "asymmetry": 0.23, "isotope": "139La", "quadrupole_coupling_size_MHz": 1.11, "highest_NQR_line_MHz": 0.236}, "Pd1": {"Vzz_1e21_V_per_m2": null}, "Pd2": {"Vzz_1e21_V_per_m2": null}, "Pd3": {"Vzz_1e21_V_per_m2": null}, "Cu": {"Vzz_1e21_V_per_m2": 3.61, "asymmetry": 0.0, "Vzz_axis": "along c", "isotope": "63Cu", "quadrupole_coupling_size_MHz": 19.2, "highest_NQR_line_MHz": 9.59}, "P1": {"Vzz_1e21_V_per_m2": -2.08, "asymmetry": 0.0}, "P2": {"Vzz_1e21_V_per_m2": -1.7, "asymmetry": 0.75}}}, "ground_state": {"method": "r²SCAN", "program": "dft", "energy_above_hull_meV_per_atom": 86, "magnetic_order": "none"}, "notes_on_the_results": {"notes": ["In 10²¹ V/m², Vzz comes out as +2.92 (asymmetry 0.00) at Pd1, +1.56 (asymmetry 0.00) at Pd2 and +7.78 (asymmetry 0.48) at Pd3. That isn't given as a value, since it's what is left of large parts that cancel, on which our codes have disagreed.", "By Löwdin's projections, Cu's d orbitals hold 9.78 electrons, and dxy + dx²−y² − (dxz + dyz)/2 − dz² is 0.00, with z along the axis of Vzz. These counts move charge from anions to cations, so they compare only between sites with like neighbours, and to about 0.03 electron. A positive imbalance makes Vzz more positive, but uneven p orbitals, which aren't counted, often outweigh it.", "At La, P1 and P2, a coarser mesh of k-points may change the gradient by up to a quarter, or by 0.04 × 10²¹ V/m² where it is small."]}, "run_times": {"this_property": ["r²SCAN single point with electric field gradients (10 atoms, 2,250 k-points): 34 s on 16 vCPUs (AMD EPYC).", "r²SCAN single point with electric field gradients (10 atoms, 1,024 k-points): 52 s on 4 vCPUs (AMD EPYC).", "r²SCAN single point (10 atoms, 486 k-points): 39 s on 4 vCPUs (AMD EPYC).", "Together these used 15 vCPU-minutes."]}}